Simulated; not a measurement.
{"formula": "HfS2", "space_group": "Fd-3m", "property": "point defect", "of": {"defect": "S vacancy"}, "method": {"name": "HSE06 supercell at one k-point, with the atoms held where r²SCAN left them after a search in PBEsol, and corrected for its size", "program": "VASP 6.6.1, with our DFT code for the band gap and the permittivities, and pydefect 0.10.1 for the correction", "known_error": "Seven anion vacancies' levels were 0.5 eV from measured ones on average."}, "notes": ["Charges from +2 to 0 were calculated, in a supercell of 48 atoms whose images lie 10.4 Å apart. There, at one mean-value k-point, away from Γ, VASP relaxed five defect structures with PBEsol, and then, with r²SCAN, the best at each charge that the defect held. A relaxation stops, often at its first step in the second functional, once it is predicted to gain under 4 meV more in the first or 8 meV in the second, and that gain is counted. One that runs out of steps may have up to 50 meV left. The size correction (after Kumagai and Oba) uses a static permittivity of 34.", "A shallow level's depth isn't the hybrid's own, since the model takes its mass and permittivity from the study in r²SCAN."], "caution": "Some of these results are doubtful; see the notes after them.", "structure": {"origin_choice": 2, "cell": {"a": 10.359}, "sites": [["Hf", "16c", 0, 0, 0], ["S", "32e", 0.246, 0.246, 0.246]], "relaxed_in": "r²SCAN", "starting_structure": "a calculated one from the Alexandria database"}, "values": {"host_band_gap_eV": 1.43, "stable_charges": [2, 1, 0], "further_charges_may_be_stable": true, "transition_levels": [{"charges": "+2/+1", "above_valence_band_eV": 1.42, "below_conduction_band_eV": 0.02, "kind": "shallow donor"}, {"charges": "+1/0", "above_valence_band_eV": 1.43, "below_conduction_band_eV": 0.0, "kind": "shallow donor"}]}, "ground_state": {"method": "r²SCAN", "program": "our DFT code", "energy_above_hull_meV_per_atom": 9, "magnetic_order": "none"}, "notes_on_the_results": {"notes": ["VASP then ran HSE06 on two of the defect's structures and on the perfect cell, with the atoms held. Those are the states that were stable in r²SCAN or might become so, and the hybrid hasn't tested any other charge. The valence-band top is the perfect cell's highest level, moved by r²SCAN's step from its k-point to the true top, and the gap of 1.4 eV is HSE06's by our DFT code. These values leave out spin–orbit coupling, which narrows the ground state's gap by 0.05 eV.", "As the Fermi level rises through the gap, the defect's charge goes from +2 to +1, then 0. (+2/+1) is shallow: no deeper state of its electron was found, and a hydrogen-like model with a calculated band mass of 0.37 free-electron masses binds it by roughly 0.017 eV. (+1/0) is shallow: no deeper state of its electron was found, and a hydrogen-like model with a calculated band mass of 0.37 free-electron masses binds it by under 0.01 eV. No negative state was found to be stable in the gap.", "Counting from the valence-band top, the study from r²SCAN's energies, in the same gap, has (+2/+1) shallow, about 0.017 eV from the conduction-band bottom by a hydrogen-like model; (+1/0) shallow, under 0.01 eV from the conduction-band bottom by a hydrogen-like model.", "At a charge of +2, its 3 nearest Hf (at first 2.55 Å away) move about 0.35 Å outwards.", "In HSE06 some of the charge is in a band at a charge of +1, so that state is left out.", "No run was made at a negative charge, since the search stops where PBEsol shows no level of the defect's own for more electrons, so such a state isn't ruled out.", "These further numbers aren't settled. A state at a charge of +1 isn't counted, since some of the charge is in a band. If it is counted, then by HSE06's own states, at +2 and +1, (+2/+1) lies 0.24 eV inside the conduction band. The energy of so spread an electron depends on the cell. At its one k-point, the perfect crystal's lowest empty level lies 0.53 eV above the conduction-band bottom, and the electron gains up to 0.12 eV by exchange with itself.", "The remaining notes are on the crystal's structure and ground state.", "The crystal lies 9 meV per atom above another structure of this formula, one from the Materials Project in space group P-3m1.", "At its size, the gap in r²SCAN is typically 20 to 40% too narrow, by our tests, and can be under half the real one."]}, "run_times": {"this_property": ["Our DFT code, HSE06 single point (12 atoms, 4×4×4 k-mesh): 33 s on 16 vCPUs (AMD EPYC).", "Our DFT code, r²SCAN single point with band energies (12 atoms, 4×4×4 k-mesh, bands at 4 k-points): 11 s on 4 vCPUs (AMD EPYC).", "Our DFT code, r²SCAN DFPT Γ-point phonons, permittivity and Born charges with their ground state (12 atoms, 5×5×5 k-mesh, further k-points of its own for the field's response): 56 s on 16 vCPUs (AMD EPYC).", "pydefect, finite-size charge corrections, 6 runs: 2 to 3 s each on 4 vCPUs (AMD EPYC), summing to 16 s.", "Its runs, timed or not, include those on the perfect crystal, and the semilocal search for the defect's structures."]}}